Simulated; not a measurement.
{"formula": "GdRuGe", "space_group": "Pnma", "property": "Mössbauer parameters", "of": {"nucleus": "155Gd"}, "method": {"name": "r²SCAN", "program": "dft", "known_error": "In our tests its isomer shifts missed 17 measured ones by 0.02 mm/s on average, of a range of 0.7."}, "notes": ["The parameters are for atoms at rest. Velocities are for the γ ray of 86.5 keV. The coupling is eQVzz, for the ground level's tabulated quadrupole moment Q of +1270 mb (Stone, IAEA, INDC(NDS)-0833, 2021).", "The isomer shift is against a source in SmPd₃, from the density at the nucleus by a straight line that is fitted to the measured shifts of 17 sites. Thirteen of those sites are in closely related silicides, and none is in an oxide. In our tests on three metals, Vzz was 0.4 to 1.6 times the measured one.", "Spin–orbit coupling is left out, which can move the gradients at and beside Gd. In our tests it moved some heavy elements' by next to nothing, and Bi's in Bi₂Se₃ by over half.", "The gradients are those of the magnetic state, whose order, uneven filling of the orbitals or slight distortion can give a site a gradient or an asymmetry that the structure's symmetry forbids.", "The remaining notes are on the crystal's structure and ground state.", "A real form can lie above another if it is made at high pressure or temperature. DFT can also misrank two forms, as r²SCAN puts rutile above anatase, and hcp Co above bcc.", "r²SCAN can choose the wrong magnetic order in a metal."], "caution": "The crystal's structure or ground state is in some doubt; see the notes after the results.", "values": {"sites": {"Gd": {"isomer_shift_mm_per_s": 0.33, "quadrupole_coupling_mm_per_s": 3.02, "Vzz_1e21_V_per_m2": 6.85, "asymmetry": 0.54, "Vzz_axis": "towards a neighbouring Ge"}}}, "structure": {"cell": {"a": 7.124, "b": 4.458, "c": 7.155}, "sites": [["Gd", "4c", 0.02, 0.25, 0.1893], ["Ru", "4c", 0.3488, 0.25, 0.9355], ["Ge", "4c", 0.198, 0.25, 0.6072]], "relaxed_in": "r²SCAN", "starting_structure": "a calculated one from the Materials Project"}, "ground_state": {"method": "r²SCAN", "program": "dft", "energy_above_hull_meV_per_atom": 18, "magnetic_order": "ferromagnetic"}, "notes_on_the_results": {"notes": ["No hyperfine field is given, since in our tests at Eu and Gd its contact part was 3 to 8 times the whole measured field.", "The remaining notes are on the crystal's structure and ground state.", "The crystal lies 18 meV per atom above another structure of this formula, one built by analogy with a form of SmRuGe, in space group P4/nmm."]}, "run_times": {"this_property": ["r²SCAN single point with electric field gradients, 2 runs (12 atoms, spin-polarised): 54 s (400 k-points) and 1.9 min (882 k-points) on 16 vCPUs (AMD EPYC)."]}}